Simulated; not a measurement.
{"subject": "A step of wet etching: the B–O bond of B(OH)₂–OSi(OH)₃, attacked in water by HF, with 2 further water molecules", "context": "The cluster is a free molecule that stands for one site of borosilicate glass, with no lattice to hold it. The etchant is met in dilute HF. Clusters and etchants are crossed systematically, so this needn't be a workable etch, and one step's rate isn't a film's etch rate.", "cluster_smiles": "O[Si](O)(O)[O:2][B:1](O)O", "etchant_smiles": "[FH:3]", "numbered_atoms": "1 is the centre, 2 leaves it, and 3 or an atom like it attacks. Protons on N, O, S and halogens are free to move, so the names are of the starting forms.", "total_charge": 0, "method": {"search": "A learned potential (OrbMol-v2), with a correction for the solvent that we fitted to DFT, searched at random for the complexes, intermediates and saddles, with protons passing directly or by way of the other molecules. It kept only paths on which the named etchant breaks the named bond, though a water may bind the centre too, and which leave the cluster's other bonds whole. So an attack by another of the molecules, on another bond or on a capping group may be faster. Most of that search ran on a quicker network that we taught to copy the potential, which then refined the lowest. All structures are closed shells, so no path by way of radicals, or of the solid's own electrons and holes, was searched.", "structures_and_vibrations": "B3LYP-D4 in PySCF, in a C-PCM continuum of water with SMD's radii (but at least 2 Å for metals), then converged the lowest candidates, followed each saddle downhill to both its ends by relaxations in short steps, and gave the vibrations, by differences of its forces. Its basis is def2-SVP on H to F, and def2-TZVP on heavier atoms without the main groups' f functions, with diffuse functions on N, chalcogens and halogens. Every structure, vibration and energy here is from DFT or beyond. ", "energies": "Final energies are single points by PySCF, in the def2-TZVPD basis with density fitting, in SMD's continuum of water at 25 °C, with SMD18's radii for Br and I and at least 2 Å for each metal. Elements past Kr have def2's scalar-relativistic core potentials, and there is no other relativity, no spin–orbit coupling and no counterpoise correction. The second continuum is C-PCM, with 1.2 times the van der Waals radii (1.32 Å for H, and at least 2.4 Å for metals) and no surface tensions. The values in a vacuum are on the same structures. There most ions with two or more negative charges don't bind their last electrons, which only the basis holds in. CCSD(T) is a composite estimate of its basis limit in a vacuum, with ωB97M-V's solvation energy added: Hartree–Fock in quadruple zeta, MP2's correlation extrapolated from triple and quadruple zeta (both by PySCF), and Psi4's DLPNO-CCSD(T) less its local MP2 in triple zeta, with its normal cut-offs, but for a tight one on pairs and looser ones on triples. The bases are jun-cc-pV(n+d)Z for H, B to F and Al to Cl, cc-pwCVnZ for the d block, and aug-cc-pwCVnZ less its highest diffuse shell for the heavier p block, with core potentials from Cu on. The d block's outer cores and the heavier p block's d shells are correlated, and other cores are frozen. On 14 small reactions of ours, the local approximation was 0.014 eV (0.6% of their mean size) from canonical CCSD(T) on average, and at most 0.04 eV (3%), and bound every complex a little too weakly.", "charges_and_bond_orders": "Charges, Wiberg's bond orders (both in intrinsic atomic orbitals) and frontier levels are ωB97M-V's in SMD. Atoms are numbered by their lines in that point's own structure, and angles are in degrees.", "free_energies": "A free energy adds to each method's energy the zero-point and thermal terms of a rigid rotor and harmonic oscillator, with Grimme's free-rotor entropy for soft modes, at 1 mol/L. Each state is the lowest arrangement that was found for it, with no symmetry number or entropy of conformers, so values are for one bond. Changes of conformer and of hydrogen bonds, the moves of protons away from an intermediate's centre or within the reactants' and products' complexes, and a metal's uptake of water are all taken to be fast.", "barriers_and_rates": "The barrier is the largest rise in free energy along the path, from the separate reactants, their complex, or any intermediate that is reached before that rise's top. B3LYP-D4, with estimated thermal terms, judges which minima off the path are so reached. But where such a minimum seemed deep enough to raise the barrier, and its way in lay within about 30 kJ/mol of that top, ωB97M-V at 25 °C settles it for all methods. Every method's barrier is along the path that is lowest by ωB97M-V, which needn't be its own lowest. Rates are Eyring's, with no tunnelling or recrossing. The continuum is that of pure water at 25 °C at every temperature, which is a rough stand-in for a hot or concentrated bath, and its own entropy is counted in the energy. Bringing molecules together costs a gas's entropy here, so a barrier from the separate reactants probably grows too fast with temperature, by roughly 15 kJ/mol in 100 K, and these rates give no reliable activation energy."}, "known_errors": "These calculations missed their check against measurements, in every method. On 31 measured rates of molecules in water, ωB97M-V's barriers are 13 kJ/mol (17%) off on average, which is over a hundredfold in rate. It orders 49 of 53 clearly different pairs of molecules' rates rightly, but its differences are about as far off as the measured ones are large. Against 19 etch rates of Si, Ge and their compounds, each taken as one site's barrier, it's 27 kJ/mol (30%) off, and orders only 16 of 21 clear pairs rightly, so it doesn't predict selectivities. Its 22 activation energies are 30 kJ/mol (51%) too low on average. No molecule tested an oxidation, fluoride's attack on Si, or any bond of Si or Ge but Si–O, and nothing tested HfO₂, ZrO₂, a low-k film or any III–V compound but AlN. For four reactions of fluoroborates, ωB97M-V's barriers are 16 kJ/mol (17%) off on average. In our own tests, three new searches in place of the one, with an earlier and less thorough way of following them up, moved 102 barriers by 4 kJ/mol (6%) on average, 13 of them by over 10, and by at most 26. Converging and vibrating the structures again in a triple-zeta basis on every atom moved 21 smaller cases' barriers by 1.2 kJ/mol (1.4%) on average, and by at most 4. The forces leave out the grid's response. Adding it, on a finer grid, moved 34 structures' free energies by 0.3 kJ/mol on average (0.4% of a typical barrier), and by at most 3.", "separate_reactants": {"about": "The zero of every level is the cluster alone at 1 mol/L, and the etchant together with its waters at 1 mol/L, each in the continuum.", "cluster": {"centre": "B2", "centre's_charge": 0.99, "centre's_neighbours": [{"atoms": "B2–O4", "group": "O(Si), which leaves", "length_ang": 1.375, "bond_order": 0.94, "charge": -0.89, "hydrogen_bonds_accepted": 0}, {"atoms": "B2–O1", "group": "OH", "length_ang": 1.367, "bond_order": 1.01, "charge": -0.75, "hydrogen_bonds_accepted": 0, "angle_from_the_leaving_atom": 121}, {"atoms": "B2–O3", "group": "OH", "length_ang": 1.369, "bond_order": 1.0, "charge": -0.75, "hydrogen_bonds_accepted": 0, "angle_from_the_leaving_atom": 119}], "highest_filled_eV": -11.565, "lowest_empty_eV": 0.49}, "etchant_with_its_waters": {"molecules": "HF + 2 H₂O", "highest_filled_eV": -11.916}}, "mechanism": "associative: the centre takes a new group, and the bond breaks afterwards", "lowest_path_found": [{"point": "the reactants' complex", "molecules": "BSiH₅O₆ + HF + 2 H₂O", "free_energy_at_25_C_kJ_per_mol": {"ωB97M-V": 20.6, "PBE0-D3(BJ)": 14.6, "r²SCAN-D4": 11.3, "LC-ωPBE-D3(BJ)": 22.3, "CCSD(T)": 25.0, "ωB97M-V in C-PCM": 24.1}, "energy_without_thermal_terms_by_ωB97M-V_kJ_per_mol": -39.3, "centre": "B6", "centre's_charge": 0.99, "centre's_neighbours": [{"atoms": "B6–O5", "group": "O(Si), which leaves", "length_ang": 1.362, "bond_order": 0.97, "charge": -0.87, "hydrogen_bonds_accepted": 0}, {"atoms": "B6–O7", "group": "OH", "length_ang": 1.378, "bond_order": 0.96, "charge": -0.72, "hydrogen_bonds_accepted": 1, "angle_from_the_leaving_atom": 120}, {"atoms": "B6–O8", "group": "OH", "length_ang": 1.368, "bond_order": 1.02, "charge": -0.74, "hydrogen_bonds_accepted": 0, "angle_from_the_leaving_atom": 121}]}, {"point": "saddle 1", "what": "Between the two ends of its descents, B6–F9 forms and H17 moves from F9 to O11.", "unstable_mode_per_cm": "373i", "that_mode_mostly_changes": ["F9–H17", "B6–F9", "O11–H17"], "free_energy_at_25_C_kJ_per_mol": {"ωB97M-V": 57.7, "PBE0-D3(BJ)": 57.6, "r²SCAN-D4": 46.9, "LC-ωPBE-D3(BJ)": 62.8, "CCSD(T)": 69.7, "ωB97M-V in C-PCM": 62.4}, "energy_without_thermal_terms_by_ωB97M-V_kJ_per_mol": -7.4, "centre": "B6", "centre's_charge": 0.94, "centre's_neighbours": [{"atoms": "B6–O5", "group": "O(Si), which leaves", "length_ang": 1.401, "bond_order": 0.87, "charge": -0.88, "hydrogen_bonds_accepted": 0}, {"atoms": "B6–O7", "group": "OH", "length_ang": 1.395, "bond_order": 0.94, "charge": -0.77, "hydrogen_bonds_accepted": 0, "angle_from_the_leaving_atom": 118}, {"atoms": "B6–O8", "group": "OH", "length_ang": 1.407, "bond_order": 0.89, "charge": -0.74, "hydrogen_bonds_accepted": 1, "angle_from_the_leaving_atom": 117}, {"atoms": "B6–F9", "group": "F", "length_ang": 1.88, "bond_order": 0.3, "charge": -0.55, "hydrogen_bonds_accepted": 1, "angle_from_the_leaving_atom": 100}], "other_changing_bonds": [{"atoms": "F9–H17", "length_ang": 1.216, "bond_order": 0.34}, {"atoms": "O11–H17", "length_ang": 1.144, "bond_order": 0.48}]}, {"point": "intermediate 1", "what": "an adduct", "molecules": "BSiH₅O₆F⁻ + H₃O⁺ + H₂O", "free_energy_at_25_C_kJ_per_mol": {"ωB97M-V": 28.7, "PBE0-D3(BJ)": 24.5, "r²SCAN-D4": 16.9, "LC-ωPBE-D3(BJ)": 28.5, "CCSD(T)": 36.8, "ωB97M-V in C-PCM": 37.3}, "energy_without_thermal_terms_by_ωB97M-V_kJ_per_mol": -38.6, "centre": "B6", "centre's_charge": 0.96, "centre's_neighbours": [{"atoms": "B6–O5", "group": "O(Si), which leaves", "length_ang": 1.459, "bond_order": 0.77, "charge": -0.91, "hydrogen_bonds_accepted": 0}, {"atoms": "B6–O7", "group": "OH", "length_ang": 1.464, "bond_order": 0.78, "charge": -0.78, "hydrogen_bonds_accepted": 1, "angle_from_the_leaving_atom": 114}, {"atoms": "B6–O8", "group": "OH", "length_ang": 1.483, "bond_order": 0.73, "charge": -0.73, "hydrogen_bonds_accepted": 1, "angle_from_the_leaving_atom": 108}, {"atoms": "B6–F9", "group": "F", "length_ang": 1.435, "bond_order": 0.7, "charge": -0.53, "hydrogen_bonds_accepted": 0, "angle_from_the_leaving_atom": 108}]}, {"point": "saddle 2", "what": "Between the two ends of its descents, H17 moves from O10 to O5.", "unstable_mode_per_cm": "263i", "that_mode_mostly_changes": ["O10–H17", "O5–H17"], "free_energy_at_25_C_kJ_per_mol": {"ωB97M-V": 33.4, "PBE0-D3(BJ)": 32.3, "r²SCAN-D4": 24.3, "LC-ωPBE-D3(BJ)": 33.6, "CCSD(T)": 41.1, "ωB97M-V in C-PCM": 36.8}, "energy_without_thermal_terms_by_ωB97M-V_kJ_per_mol": -19.7, "note": "By ωB97M-V, with the thermal terms, it lies under a neighbouring minimum, and so is no barrier from that side.", "centre": "B6", "centre's_charge": 0.96, "centre's_neighbours": [{"atoms": "B6–O5", "group": "OH(Si), which leaves", "length_ang": 1.559, "bond_order": 0.58, "charge": -0.81, "hydrogen_bonds_accepted": 0}, {"atoms": "B6–O7", "group": "OH", "length_ang": 1.438, "bond_order": 0.84, "charge": -0.79, "hydrogen_bonds_accepted": 0, "angle_from_the_leaving_atom": 103}, {"atoms": "B6–O8", "group": "OH", "length_ang": 1.442, "bond_order": 0.82, "charge": -0.77, "hydrogen_bonds_accepted": 1, "angle_from_the_leaving_atom": 111}, {"atoms": "B6–F9", "group": "F", "length_ang": 1.418, "bond_order": 0.72, "charge": -0.52, "hydrogen_bonds_accepted": 0, "angle_from_the_leaving_atom": 105}], "other_changing_bonds": [{"atoms": "O5–H17", "length_ang": 1.139, "bond_order": 0.47}, {"atoms": "O10–H17", "length_ang": 1.287, "bond_order": 0.35}]}, {"point": "intermediate 2", "what": "an adduct", "molecules": "BSiH₆O₆F + 2 H₂O", "free_energy_at_25_C_kJ_per_mol": {"ωB97M-V": 33.7, "PBE0-D3(BJ)": 34.8, "r²SCAN-D4": 28.7, "LC-ωPBE-D3(BJ)": 35.9, "CCSD(T)": 40.1, "ωB97M-V in C-PCM": 36.8}, "energy_without_thermal_terms_by_ωB97M-V_kJ_per_mol": -25.2, "centre": "B6", "centre's_charge": 0.97, "centre's_neighbours": [{"atoms": "B6–O5", "group": "OH(Si), which leaves", "length_ang": 1.623, "bond_order": 0.51, "charge": -0.78, "hydrogen_bonds_accepted": 0}, {"atoms": "B6–O7", "group": "OH", "length_ang": 1.423, "bond_order": 0.86, "charge": -0.78, "hydrogen_bonds_accepted": 1, "angle_from_the_leaving_atom": 106}, {"atoms": "B6–O8", "group": "OH", "length_ang": 1.429, "bond_order": 0.85, "charge": -0.77, "hydrogen_bonds_accepted": 1, "angle_from_the_leaving_atom": 108}, {"atoms": "B6–F9", "group": "F", "length_ang": 1.408, "bond_order": 0.74, "charge": -0.51, "hydrogen_bonds_accepted": 0, "angle_from_the_leaving_atom": 103}]}, {"point": "saddle 3", "what": "Between the two ends of its descents, B6–O5 breaks.", "unstable_mode_per_cm": "207i", "that_mode_mostly_changes": ["O5–B6"], "free_energy_at_25_C_kJ_per_mol": {"ωB97M-V": 43.5, "PBE0-D3(BJ)": 46.6, "r²SCAN-D4": 38.3, "LC-ωPBE-D3(BJ)": 52.1, "CCSD(T)": 49.7, "ωB97M-V in C-PCM": 44.3}, "energy_without_thermal_terms_by_ωB97M-V_kJ_per_mol": -24.2, "centre": "B6", "centre's_charge": 1.0, "centre's_neighbours": [{"atoms": "B6–O5", "group": "OH(Si), which leaves", "length_ang": 1.935, "bond_order": 0.3, "charge": -0.83, "hydrogen_bonds_accepted": 0}, {"atoms": "B6–O7", "group": "OH", "length_ang": 1.393, "bond_order": 0.92, "charge": -0.75, "hydrogen_bonds_accepted": 1, "angle_from_the_leaving_atom": 101}, {"atoms": "B6–O8", "group": "OH", "length_ang": 1.393, "bond_order": 0.92, "charge": -0.74, "hydrogen_bonds_accepted": 1, "angle_from_the_leaving_atom": 104}, {"atoms": "B6–F9", "group": "F", "length_ang": 1.372, "bond_order": 0.8, "charge": -0.47, "hydrogen_bonds_accepted": 0, "angle_from_the_leaving_atom": 96}]}, {"point": "the products' complex", "molecules": "SiH₄O₄ + BH₂O₂F + 2 H₂O", "free_energy_at_25_C_kJ_per_mol": {"ωB97M-V": 13.3, "PBE0-D3(BJ)": 9.9, "r²SCAN-D4": 8.0, "LC-ωPBE-D3(BJ)": 18.9, "CCSD(T)": 12.4, "ωB97M-V in C-PCM": 14.2}, "energy_without_thermal_terms_by_ωB97M-V_kJ_per_mol": -41.9, "centre": "B6", "centre's_charge": 1.07, "centre's_neighbours": [{"atoms": "B6–O5", "group": "OH(Si), which leaves", "length_ang": 5.433, "bond_order": 0, "charge": -0.92, "hydrogen_bonds_accepted": 0}, {"atoms": "B6–O7", "group": "OH", "length_ang": 1.351, "bond_order": 1.05, "charge": -0.77, "hydrogen_bonds_accepted": 0}, {"atoms": "B6–O8", "group": "OH", "length_ang": 1.354, "bond_order": 1.04, "charge": -0.77, "hydrogen_bonds_accepted": 0}, {"atoms": "B6–F9", "group": "F", "length_ang": 1.361, "bond_order": 0.81, "charge": -0.47, "hydrogen_bonds_accepted": 0}], "imaginary_modes_counted_as_real_per_cm": ["10i"]}], "barrier": {"at_25_C_kJ_per_mol": {"ωB97M-V": 57.7, "PBE0-D3(BJ)": 57.6, "r²SCAN-D4": 46.9, "LC-ωPBE-D3(BJ)": 62.8, "CCSD(T)": 69.7, "ωB97M-V in C-PCM": 62.4}, "range_over_the_methods_kJ_per_mol": 22.8, "that_range_as_percent_of_ωB97M-V's_barrier": 40, "by_ωB97M-V_it_runs": "from the separate reactants to saddle 1", "its_parts_by_ωB97M-V_kJ_per_mol": {"energy_in_a_vacuum": -43.2, "the_continuum": 35.8, "zero_point_energy": 8.5, "thermal_enthalpy": -5.3, "minus_T_times_entropy": 61.9}, "the_same_rise_by_the_structures'_B3LYP-D4_kJ_per_mol": 54.5}, "rates": [{"celsius": 25, "barrier_by_ωB97M-V_kJ_per_mol": 57.7, "log10_of_the_rate_per_second_with_1_mol_per_L_of_etchant": {"ωB97M-V": 2.7, "PBE0-D3(BJ)": 2.7, "r²SCAN-D4": 4.6, "LC-ωPBE-D3(BJ)": 1.8, "CCSD(T)": 0.6, "ωB97M-V in C-PCM": 1.9}, "log10_of_the_dilute_rate_constant_from_the_separate_reactants_by_ωB97M-V_L_per_mol_s": 2.7}, {"celsius": 80, "barrier_by_ωB97M-V_kJ_per_mol": 68.8, "log10_of_the_rate_per_second_with_1_mol_per_L_of_etchant": {"ωB97M-V": 2.7, "PBE0-D3(BJ)": 2.7, "r²SCAN-D4": 4.3, "LC-ωPBE-D3(BJ)": 1.9, "CCSD(T)": 0.9, "ωB97M-V in C-PCM": 2.0}}], "another_path": {"mechanism": "associative: the centre takes a new group, and the bond breaks afterwards", "points": ["the reactants' complex", {"point": "saddle 4", "what": "Between the two ends of its descents, B6–F9 forms, H17 moves from F9 to O10, H18 moves from O10 to O11 and H20 moves from O11 to O7.", "unstable_mode_per_cm": "421i", "that_mode_mostly_changes": ["F9–H17", "O10–H17", "B6–F9"], "free_energy_at_25_C_kJ_per_mol": {"ωB97M-V": 58.0, "PBE0-D3(BJ)": 57.8, "r²SCAN-D4": 47.3, "LC-ωPBE-D3(BJ)": 61.6, "CCSD(T)": 70.4, "ωB97M-V in C-PCM": 70.9}, "energy_without_thermal_terms_by_ωB97M-V_kJ_per_mol": -3.4, "centre": "B6", "centre's_charge": 0.93, "centre's_neighbours": [{"atoms": "B6–O5", "group": "O(Si), which leaves", "length_ang": 1.407, "bond_order": 0.87, "charge": -0.89, "hydrogen_bonds_accepted": 0}, {"atoms": "B6–O7", "group": "OH", "length_ang": 1.415, "bond_order": 0.87, "charge": -0.74, "hydrogen_bonds_accepted": 2, "angle_from_the_leaving_atom": 116}, {"atoms": "B6–O8", "group": "OH", "length_ang": 1.395, "bond_order": 0.94, "charge": -0.77, "hydrogen_bonds_accepted": 0, "angle_from_the_leaving_atom": 119}, {"atoms": "B6–F9", "group": "F", "length_ang": 1.839, "bond_order": 0.32, "charge": -0.53, "hydrogen_bonds_accepted": 1, "angle_from_the_leaving_atom": 99}], "other_changing_bonds": [{"atoms": "F9–H17", "length_ang": 1.195, "bond_order": 0.36}, {"atoms": "O10–H17", "length_ang": 1.159, "bond_order": 0.47}, {"atoms": "O10–H18", "length_ang": 1.03, "bond_order": 0.65}, {"atoms": "O11–H18", "length_ang": 1.536, "bond_order": 0.19}]}, {"point": "intermediate 3", "what": "an adduct", "molecules": "BSiH₆O₆F + 2 H₂O", "free_energy_at_25_C_kJ_per_mol": {"ωB97M-V": 14.4, "PBE0-D3(BJ)": 15.5, "r²SCAN-D4": 10.3, "LC-ωPBE-D3(BJ)": 17.4, "CCSD(T)": 18.4, "ωB97M-V in C-PCM": 20.2}, "energy_without_thermal_terms_by_ωB97M-V_kJ_per_mol": -53.6, "centre": "B6", "centre's_charge": 0.97, "centre's_neighbours": [{"atoms": "B6–O5", "group": "O(Si), which leaves", "length_ang": 1.435, "bond_order": 0.81, "charge": -0.91, "hydrogen_bonds_accepted": 0}, {"atoms": "B6–O7", "group": "OH₂", "length_ang": 1.575, "bond_order": 0.57, "charge": -0.63, "hydrogen_bonds_accepted": 0, "angle_from_the_leaving_atom": 110}, {"atoms": "B6–O8", "group": "OH", "length_ang": 1.425, "bond_order": 0.87, "charge": -0.81, "hydrogen_bonds_accepted": 0, "angle_from_the_leaving_atom": 112}, {"atoms": "B6–F9", "group": "F", "length_ang": 1.419, "bond_order": 0.72, "charge": -0.52, "hydrogen_bonds_accepted": 0, "angle_from_the_leaving_atom": 110}]}, {"point": "saddle 5", "what": "Between the two ends of its descents, H16 moves from O8 to O10.", "unstable_mode_per_cm": "504i", "that_mode_mostly_changes": ["O8–H16", "O10–H16"], "free_energy_at_25_C_kJ_per_mol": {"ωB97M-V": 22.9, "PBE0-D3(BJ)": 18.4, "r²SCAN-D4": 10.3, "LC-ωPBE-D3(BJ)": 22.1, "CCSD(T)": 31.4, "ωB97M-V in C-PCM": 33.0}, "energy_without_thermal_terms_by_ωB97M-V_kJ_per_mol": -40.8, "note": "By ωB97M-V, with the thermal terms, it lies under a neighbouring minimum, and so is no barrier from that side.", "centre": "B6", "centre's_charge": 0.97, "centre's_neighbours": [{"atoms": "B6–O5", "group": "O(Si), which leaves", "length_ang": 1.45, "bond_order": 0.79, "charge": -0.91, "hydrogen_bonds_accepted": 0}, {"atoms": "B6–O7", "group": "OH", "length_ang": 1.456, "bond_order": 0.8, "charge": -0.78, "hydrogen_bonds_accepted": 1, "angle_from_the_leaving_atom": 115}, {"atoms": "B6–O8", "group": "OH", "length_ang": 1.506, "bond_order": 0.67, "charge": -0.68, "hydrogen_bonds_accepted": 1, "angle_from_the_leaving_atom": 107}, {"atoms": "B6–F9", "group": "F", "length_ang": 1.426, "bond_order": 0.71, "charge": -0.52, "hydrogen_bonds_accepted": 0, "angle_from_the_leaving_atom": 109}], "other_changing_bonds": [{"atoms": "O8–H16", "length_ang": 1.244, "bond_order": 0.38}, {"atoms": "O10–H16", "length_ang": 1.179, "bond_order": 0.45}]}, "intermediate 1", "saddle 2", "intermediate 2", "saddle 3", "the products' complex"], "barrier_at_25_C_kJ_per_mol": {"ωB97M-V": 58.0, "PBE0-D3(BJ)": 57.8, "r²SCAN-D4": 47.3, "LC-ωPBE-D3(BJ)": 61.6, "CCSD(T)": 70.4, "ωB97M-V in C-PCM": 70.9}}, "net_reaction": {"about": "That bond's reaction with the neutral reagent, between separate molecules in the continuum with no explicit water, each at 1 mol/L but for water, which is pure. Against eight measured equilibria, ωB97M-V's net reactions are 28 kJ/mol (109%) too favourable for the four in which HF replaces a borate's OH, and 6 (47%) off on average for the rest. Against the NBS tables (Wagman et al., J. Phys. Chem. Ref. Data 11, Suppl. 2, 1982), ωB97M-V in SMD hydrates a lone HF 14 kJ/mol (43%) too weakly, and a water 4 kJ/mol (16%) too strongly, which by itself makes the side with HF too high.", "smiles": "F + OB(O)O[Si](O)(O)O >> OB(O)F + O[Si](O)(O)O", "free_energy_at_25_C_kJ_per_mol": {"ωB97M-V": -24.8, "PBE0-D3(BJ)": -24.6, "r²SCAN-D4": -27.4, "LC-ωPBE-D3(BJ)": -23.5, "CCSD(T)": -23.3, "ωB97M-V in C-PCM": -20.8}, "energy_without_thermal_terms_by_ωB97M-V_kJ_per_mol": -15.8}, "other_saddles_or_held_points": {"about": "These are the structures' own B3LYP-D4 energies, with no thermal terms, above the reactants' complex. None is on the paths above.", "list": [{"between": ["the reactants' complex", "intermediate 2"], "is_a_saddle": true, "energy_kJ_per_mol": 66.1, "changing_bonds_ang": ["B–F 1.77", "F–H 1.18", "O–H 1.17"]}, {"between": ["the reactants' complex", "the products' complex"], "is_a_saddle": true, "energy_kJ_per_mol": 82.2, "changing_bonds_ang": ["O–H 2.11", "B–F 1.60", "F–H 1.35", "O–H 1.06"]}]}, "starts_in_the_search": 10141, "series": ["B–OSi(OH)₃, with OH or F on the centre, in which what changes is the number of F groups on the centre", "B(OH)₂ bound to a bridge, in which what changes is the group that leaves", "B(OH)₂–OSi(OH)₃ with each etchant"], "structures_ang": {"the separate cluster": ["O 2.422 1.452 0.560", "B 1.533 0.458 0.258", "O 1.956 -0.838 0.142", "O 0.203 0.745 0.060", "Si -1.135 -0.137 -0.262", "O -1.400 -1.011 1.094", "O -0.992 -1.056 -1.603", "O -2.360 0.864 -0.652", "H 2.009 2.328 0.617", "H 2.907 -0.954 0.293", "H -2.158 -1.614 1.121", "H -0.351 -1.783 -1.606", "H -2.633 1.546 -0.021"], "the reactants' complex": ["O 2.147 -0.499 -0.897", "Si 1.353 -1.093 0.393", "O 2.509 -1.901 1.218", "O 0.143 -2.107 0.003", "O 0.753 0.092 1.349", "B 0.393 1.402 1.449", "O 0.211 2.154 0.309", "O 0.195 1.992 2.667", "F 0.615 0.033 -3.039", "O -2.332 -1.049 -0.414", "O -1.159 1.004 -1.784", "H 1.641 -0.311 -1.720", "H 2.283 -2.275 2.083", "H -0.770 -1.752 -0.129", "H -0.034 3.076 0.488", "H 0.363 1.393 3.411", "H -0.193 0.461 -2.507", "H -2.961 -1.616 -0.890", "H -2.796 -0.773 0.394", "H -0.706 1.491 -1.054", "H -1.655 0.278 -1.330"], "saddle 1": ["O -3.255 0.121 0.566", "Si -1.626 0.061 0.594", "O -1.074 1.426 1.301", "O -1.203 -1.281 1.460", "O -1.008 -0.188 -0.872", "B 0.049 0.030 -1.765", "O -0.175 -0.209 -3.121", "O 0.925 1.088 -1.457", "F 1.127 -1.450 -1.342", "O 1.696 1.136 1.139", "O 1.482 -1.490 0.989", "H -3.696 0.898 0.189", "H -0.097 1.503 1.388", "H -1.514 -1.362 2.375", "H -0.873 -0.863 -3.266", "H 1.548 1.272 -2.176", "H 1.346 -1.508 -0.147", "H 1.624 1.255 0.159", "H 2.431 1.690 1.443", "H 1.732 -0.539 1.194", "H 0.562 -1.591 1.347"], "intermediate 1": ["O 2.003 1.125 0.892", "Si 1.329 1.167 -0.599", "O 2.145 2.392 -1.307", "O 1.595 -0.266 -1.400", "O -0.254 1.390 -0.631", "B -1.464 0.933 0.045", "O -1.234 0.480 1.417", "O -2.028 -0.191 -0.740", "F -2.403 2.018 0.046", "O -0.328 -2.011 -0.856", "O 0.033 -1.870 1.665", "H 1.673 0.461 1.517", "H 1.911 2.650 -2.211", "H 2.507 -0.587 -1.484", "H -0.900 1.195 1.978", "H -0.155 -2.123 0.154", "H -2.864 -0.506 -0.364", "H 0.466 -1.494 -1.182", "H -1.115 -1.292 -0.868", "H -0.468 -2.475 2.233", "H -0.450 -0.996 1.696"], "saddle 2": ["O -0.835 -0.230 2.884", "Si -1.218 0.511 1.490", "O -2.557 -0.197 0.881", "O -1.395 2.075 1.907", "O 0.054 0.332 0.428", "B -0.010 0.851 -1.040", "O -1.176 1.694 -1.041", "O -0.021 -0.250 -1.970", "F 1.201 1.561 -1.237", "O 2.072 -0.941 0.861", "O 2.150 -1.852 -1.602", "H -0.890 -1.195 2.950", "H -2.840 0.083 -0.004", "H -1.470 2.708 1.175", "H -1.607 1.722 -1.906", "H -0.843 -0.758 -1.927", "H 0.989 -0.268 0.683", "H 1.915 -1.662 1.494", "H 2.224 -1.372 -0.038", "H 2.887 -1.519 -2.137", "H 1.369 -1.291 -1.849"], "intermediate 2": ["O 1.068 -1.361 -1.364", "Si 1.382 0.151 -0.898", "O 2.868 0.162 -0.240", "O 1.317 1.258 -2.091", "O 0.266 0.610 0.279", "B -1.294 0.953 -0.005", "O -1.423 1.050 -1.419", "O -2.089 -0.087 0.570", "F -1.455 2.202 0.624", "O -1.173 -2.456 -0.468", "O 0.797 0.307 2.741", "H 0.224 -1.812 -1.063", "H 3.303 1.010 -0.064", "H 0.400 1.483 -2.341", "H -1.860 0.279 -1.806", "H -1.772 -2.742 -1.175", "H -2.068 -0.083 1.539", "H -1.608 -1.666 -0.062", "H 0.505 0.487 1.278", "H 1.542 0.859 3.032", "H 1.070 -0.605 2.934"], "saddle 3": ["O -2.218 -1.405 1.623", "Si -1.451 -0.229 0.789", "O -0.754 0.687 1.935", "O -2.510 0.567 -0.163", "O -0.291 -0.813 -0.249", "B 0.198 0.095 -1.886", "O -1.042 0.230 -2.506", "O 0.822 1.258 -1.441", "F 1.056 -0.879 -2.332", "O 1.959 -1.500 0.906", "O 1.796 1.248 1.161", "H -2.868 -1.953 1.158", "H 0.162 1.017 1.755", "H -2.245 0.628 -1.106", "H 0.548 -1.181 0.177", "H 0.233 2.027 -1.446", "H -1.357 -0.591 -2.913", "H 2.147 -0.573 1.177", "H 1.849 -1.993 1.734", "H 1.615 1.361 0.200", "H 2.349 1.998 1.427"], "the products' complex": ["O -0.624 0.128 -2.005", "Si 0.281 0.756 -0.812", "O -0.357 2.193 -0.334", "O 0.254 -0.123 0.563", "O 1.798 0.933 -1.410", "B -0.973 1.911 3.160", "O -0.493 0.655 3.024", "O -1.127 2.859 2.206", "F -1.349 2.273 4.417", "O -0.166 -2.512 -2.505", "O 0.472 -2.732 0.201", "H -0.474 -0.814 -2.268", "H -0.306 2.962 -0.921", "H 0.368 -1.118 0.493", "H -0.222 0.392 2.108", "H -0.851 2.602 1.295", "H 2.499 1.234 -0.813", "H 0.533 -2.705 -3.151", "H -0.935 -3.023 -2.806", "H 1.372 -3.073 0.324", "H 0.299 -2.799 -0.766"], "saddle 4": ["O -1.903 0.928 1.098", "Si -1.769 0.427 -0.453", "O -1.025 1.529 -1.419", "O -3.330 0.286 -0.913", "O -0.973 -0.985 -0.541", "B 0.349 -1.387 -0.804", "O 1.233 -0.354 -1.197", "O 0.562 -2.629 -1.401", "F 0.907 -1.730 0.914", "O 0.671 0.207 2.223", "O 1.926 1.664 0.560", "H -1.132 0.782 1.678", "H -0.111 1.305 -1.667", "H -3.524 0.156 -1.853", "H 2.044 -0.693 -1.604", "H -0.153 -3.254 -1.215", "H 0.797 -0.783 1.634", "H 1.212 0.897 1.683", "H 1.044 0.139 3.119", "H 1.730 1.021 -0.165", "H 1.445 2.473 0.323"], "intermediate 3": ["O 0.018 -0.734 2.087", "Si 0.654 0.641 1.483", "O 1.704 1.111 2.646", "O -0.507 1.797 1.235", "O 1.359 0.471 0.050", "B 1.294 -0.325 -1.142", "O -0.204 -0.488 -1.599", "O 1.835 -1.629 -0.945", "F 1.885 0.382 -2.221", "O -1.415 -2.094 0.144", "O -1.531 1.724 -1.332", "H -0.532 -1.280 1.480", "H 2.152 1.965 2.548", "H -1.075 2.051 1.979", "H -0.704 -1.140 -1.028", "H 1.849 -2.144 -1.764", "H -0.730 0.384 -1.587", "H -1.220 -3.041 0.051", "H -2.384 -2.033 0.191", "H -1.203 2.464 -1.867", "H -1.246 1.920 -0.409"], "saddle 5": ["O 1.809 0.528 1.333", "Si 1.460 1.029 -0.190", "O 2.515 2.222 -0.553", "O 1.730 -0.166 -1.301", "O -0.068 1.477 -0.371", "B -1.396 1.051 0.028", "O -1.439 0.290 1.267", "O -1.937 0.173 -1.070", "F -2.234 2.202 0.111", "O -0.488 -1.729 -1.443", "O -0.531 -2.269 1.122", "H 1.145 -0.016 1.786", "H 2.610 2.968 0.058", "H 2.609 -0.572 -1.348", "H -1.185 0.827 2.031", "H -1.231 -0.823 -1.309", "H -2.843 -0.123 -0.888", "H -0.453 -2.106 -0.506", "H 0.396 -1.293 -1.559", "H 0.356 -2.334 1.508", "H -0.826 -1.336 1.295"]}, "run_times": ["search by a learned potential (OrbMol-v2) plus a model of solvation, 3 runs (8 to 21 atoms): 125 to 1,179 s each on 16 vCPUs (AMD EPYC).", "convergence of saddles, with the descents to their ends, by B3LYP-D4 in C-PCM water, in PySCF, 7 runs (21 atoms): 361 to 1,327 s each on 8 vCPUs (AMD EPYC, Intel Xeon).", "relaxation of the lowest candidates by B3LYP-D4 in C-PCM water, in PySCF, 6 runs (21 atoms): 32 to 554 s each on 8 vCPUs (AMD EPYC, Intel Xeon).", "vibrations by B3LYP-D4 in C-PCM water, in PySCF, 11 runs (13 to 21 atoms): 165 to 555 s each on 16 vCPUs (AMD EPYC, Intel Xeon).", "def2-TZVPD single points in PySCF, in four functionals in SMD water, and in ωB97M-V also in C-PCM and a vacuum, 18 runs (2 to 21 atoms): 11 to 778 s each on 4 vCPUs (AMD EPYC, Intel Xeon).", "relaxation of the lowest candidates by B3LYP-D4 in C-PCM water, in PySCF, 5 runs (2 to 13 atoms): 12 to 233 s each on 4 vCPUs (AMD EPYC).", "vibrations by B3LYP-D4 in C-PCM water, in PySCF, 4 runs (2 to 9 atoms): 7 to 62 s each on 4 vCPUs (AMD EPYC).", "search by a learned potential (OrbMol-v2) plus a model of solvation, 3 runs (2 to 9 atoms): 11 to 208 s each on 4 vCPUs (AMD EPYC)."]}